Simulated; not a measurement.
{"formula": "NbI2Br2", "space_group": "Immm", "property": "orbital make-up of the electronic states", "method": {"name": "r²SCAN+rVV10, with Löwdin's projections of the states", "program": "our DFT code", "known_error": "In our tests on 61 crystals, our DFT code and VASP agreed within 0.05 eV on a centre and 1 point on a share nine times in ten, but another choice of orbitals often changes a share by 10 to 60% of itself, and typically moves a centre by 0.1 eV, or by 0.3 for an early metal's d and 0.7 for a metal's p."}, "notes": ["Our DFT code projects the states on free atoms' orbitals, made orthogonal by Löwdin's method, and our own script averages over energy, so counts and shares are approximate.", "A shell's centre is the mean energy of the middle 80% of its filled states, over all its element's atoms, and its marks are the means around their 10% and 90% points. Its count includes its share of the bonds, so a formally empty shell has one too.", "Energies are from the valence-band top, and states are counted down to −17 eV. A shell may have gaps between its marks, so its centre is a mean and needn't be a level. Weight in a distant band can pull a mark far out, and the centre too.", "The shares of the highest filled and the lowest empty state are means over any states that are degenerate with them. Those within 0.3 eV can differ, since a flatter band nearby can outweigh that state.", "The rest of the states lies in shells that aren't named, such as most elements' outer s, or in no orbital, as between the atoms. Most metals' empty p shells aren't projected on, so their neighbours' counts and shares take in part of that weight.", "These states are calculated without spin–orbit coupling, which would split Br 4p and I 5p."], "caution": "The crystal's structure or ground state is in some doubt; see the notes after the results.", "structure": {"cell": {"a": 7.612, "b": 8.548, "c": 10.008}, "sites": [["Nb", "4e", 0.2105, 0, 0], ["I", "4i", 0, 0, 0.2241], ["I", "4j", 0.5, 0, 0.1922], ["Br", "8n", 0.2377, 0.2887, 0]], "relaxed_in": "r²SCAN+rVV10", "starting_structure": "a calculated one from the Open Quantum Materials Database"}, "values": {"filled_shells": {"Nb 4d": {"electrons_per_atom": 3.9, "centre_eV": null, "lower_mark_eV": null, "upper_mark_eV": -0.1}, "I 5p": {"electrons_per_atom": 5.1, "centre_eV": -2.24, "lower_mark_eV": -4.0, "upper_mark_eV": -0.6}, "Br 4p": {"electrons_per_atom": 5.3, "centre_eV": -2.41, "lower_mark_eV": -4.1, "upper_mark_eV": -0.9}}, "shares_within_0.3_eV_of_the_valence_band_top_percent": {"Nb 4d": 73, "I 5p": 20, "Br 4p": 5, "the rest": 3}, "shares_within_0.3_eV_of_the_conduction_band_bottom_percent": {"Nb 4d": 67, "Br 4p": 19, "I 5p": 11, "the rest": 3}, "shares_of_the_highest_filled_state_percent": {"Nb 4d": 69, "I 5p": 21, "Br 4p": 6, "the rest": 4}, "shares_of_the_lowest_empty_state_percent": {"Nb 4d": 68, "Br 4p": 19, "I 5p": 9, "the rest": 3}}, "ground_state": {"method": "r²SCAN+rVV10", "program": "our DFT code", "energy_above_hull_meV_per_atom": 0, "magnetic_order": "none"}, "notes_on_the_results": {"notes": ["Part of Nb 4d lies far down, among the s bands, which pull its lower mark down to −7.2 eV, and can pull its centre too, which comes out at −2.61 eV, so neither is given as a value.", "The remaining notes are on the crystal's structure and ground state.", "At its size, the gap in r²SCAN+rVV10 is typically 20 to 40% too narrow, by our tests, and can be under half the real one."]}, "run_times": {"this_property": ["Our DFT code, r²SCAN+rVV10 single point with density of states (10 atoms, 5×5×5 k-mesh, 10×10×10 k-mesh for the density of states): 19 s on 16 vCPUs (AMD EPYC)."]}}